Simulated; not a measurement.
{"formula": "BaSr8", "space_group": "I4/mmm", "property": "relaxed structure and formation energy", "method": {"name": "r²SCAN", "program": "dft", "known_error": "On alloys and other crystals with few anions or none in our tests, it missed measured formation enthalpies by 0.05 eV per atom and volumes by 1.5% on average. Its competing phases and elements may have used one too. Put on one zero, their energies agreed within 0.13 meV per atom in nine of ten, but about one magnetic run in fifty ended in another state."}, "notes": ["A learned potential took the relaxation's first steps, and DFT finished it. No distortion of lower symmetry was looked for, except any that an order of spins or orbitals brings, so the crystal may be unstable against one.", "The hull is built from a list of measured and predicted phases of these elements, in the same method. Most of those were relaxed by a learned potential and then loosely by DFT, which in a few left the potential's cell as it was.", "The states at the Fermi level are averaged over about 0.1 eV.", "A label such as Sr1 counts that element's sites, in the structure's order.", "The formation energy is relative to bcc Ba and fcc Sr (ferromagnetic in r²SCAN, unlike the real metal; the moments lower that metal by about 8 meV per Sr atom)."], "caution": "Some of these results are doubtful; see the notes after them.", "values": {"formation_energy_eV_per_atom": 0.005, "energy_above_hull_meV_per_atom": 12, "cohesive_energy_eV_per_atom": 1.82, "band_gap_eV": 0.0, "states_at_fermi_level_per_eV_per_atom": 0.78, "unenhanced_sommerfeld_coefficient_mJ_per_K2_per_mol_of_atoms": 1.84, "density_g_per_cm3": 2.65, "volume_Å3_per_atom": 58.45, "magnetic_order": "ferromagnetic", "kind_of_order_is_decided_in_this_method": false, "net_moment_μB_per_formula_unit": 1.63, "dimensions_of_bonding": 3, "is_polar": false, "nearest_neighbours_Å": {"Sr–Sr": 4.3, "Ba–Sr": 4.38}, "neighbours": {"Ba": "12 Sr at 4.38 Å [cuboctahedron]", "Sr1": "10 Sr at 4.30 to 4.41 Å and 2 Ba at 4.38 Å [cuboctahedron]", "Sr2": "11 Sr (1 at 4.30, 6 at 4.33 and 4 at 4.37 Å) and 1 Ba at 4.38 Å [cuboctahedron]"}, "lowest_mixture_of_other_formulas": [{"formula": "BaSr17", "space_group": "C2/m", "share_of_atoms": 0.931, "formation_energy_eV_per_atom": -0.006, "structure_is_by_analogy": true}, {"formula": "Ba13Sr2", "space_group": "P-1", "share_of_atoms": 0.069, "formation_energy_eV_per_atom": -0.022, "structure_is_from": "Alexandria"}], "energy_above_that_mixture_meV_per_atom": 12}, "structure": {"cell": {"a": 13.068, "c": 6.161}, "sites": [["Ba", "2a", 0, 0, 0], ["Sr", "8h", 0.3312, 0.3312, 0], ["Sr", "8i", 0.3354, 0, 0]], "relaxed_in": "r²SCAN", "before_relaxation": {"source": "a calculated one from the Alexandria database", "space_group": "I4/mmm", "cell": {"a": 12.828, "c": 6.055}, "sites": [["Ba", "2a", 0, 0, 0], ["Sr", "8h", 0.3314, 0.3314, 0], ["Sr", "8i", 0.3351, 0, 0]]}}, "notes_on_the_results": {"notes": ["Another structure of this formula, one built by analogy with a form of Na₂BaSr₆, in space group C2/m, lies 14 meV per atom above the crystal.", "The relaxed crystal is itself among the listed phases, one from Alexandria.", "The magnetic order is undecided, since a rougher run with opposed spins, which are slight within the atomic spheres, ended near or below parallel spins and wasn't followed up. DFT often gives a metal weak moments that the real one lacks, so this one's may not be real."]}, "run_times": {"relaxation_and_ground_state": ["The learned potential PET-MAD, first guess at the structure, which DFT may not use (9 atoms): 10 s on 4 vCPUs (Intel Xeon).", "r²SCAN single point, 7 runs (9 atoms): from 13 s (81 k-points, light settings) to 1.7 min (81 k-points, spin-polarised, light settings) on 4 vCPUs (AMD EPYC), summing to 5.4 min.", "r²SCAN single point, 4 runs (spin-polarised, light settings): from 25 s to 38 s (both of those: 9 atoms, 81 k-points) on 16 vCPUs (AMD EPYC), summing to 2.0 min.", "r²SCAN relaxation, 5 runs (9 atoms): from 13 s (81 k-points, 6 steps) to 40 s (81 k-points, spin-polarised, 7 steps) on 16 vCPUs (AMD EPYC), summing to 2.0 min.", "r²SCAN single point with band energies (9 atoms, 160 k-points, bands at 67 k-points, spin-polarised): 53 s on 16 vCPUs (AMD EPYC).", "Together these used 1.7 vCPU-hours."]}}